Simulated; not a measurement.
{"formula": "Ca3SbP", "space_group": "Pmmn", "property": "orbital make-up of the electronic states", "method": {"name": "r²SCAN+rVV10, with Löwdin's projections of the states", "program": "our DFT code", "known_error": "In our tests on 61 crystals, our DFT code and VASP agreed within 0.05 eV on a centre and 1 point on a share nine times in ten, but another choice of orbitals often changes a share by 10 to 60% of itself, and typically moves a centre by 0.1 eV, or by 0.3 for an early metal's d and 0.7 for a metal's p."}, "notes": ["Our DFT code projects the states on free atoms' orbitals, made orthogonal by Löwdin's method, and our own script averages over energy, so counts and shares are approximate.", "A shell's centre is the mean energy of the middle 80% of its filled states, over all its element's atoms, and its marks are the means around their 10% and 90% points. Its count includes its share of the bonds, so a formally empty shell has one too.", "Energies are from the valence-band top, and states are counted down to −17 eV. A shell may have gaps between its marks, so its centre is a mean and needn't be a level. Weight in a distant band can pull a mark far out, and the centre too.", "The shares of the highest filled and the lowest empty state are means over any states that are degenerate with them. Those within 0.3 eV can differ, since a flatter band nearby can outweigh that state.", "The rest of the states lies in shells that aren't named, such as most elements' outer s, or in no orbital, as between the atoms. Most metals' empty p shells aren't projected on, so their neighbours' counts and shares take in part of that weight.", "The empty d shell of Ca is projected on for the shares, and not for the counts.", "The d shell of Ca is wide enough to take in part of the neighbours' states, so its weight in the filled states can be too high.", "These states are calculated without spin–orbit coupling, which would split Sb 5p.", "The remaining notes are on the crystal's structure and ground state.", "Without spin–orbit coupling, a narrow gap in r²SCAN+rVV10 of a compound of Sb, Te, Hg or Tl can be too wide as well as too narrow."], "values": {"filled_shells": {"Sb 5s": {"electrons_per_atom": 1.8, "centre_eV": -8.16, "lower_mark_eV": -8.4, "upper_mark_eV": -7.3}, "Sb 5p": {"electrons_per_atom": 4.9, "centre_eV": -1.22, "lower_mark_eV": -2.5, "upper_mark_eV": -0.4}, "P 3p": {"electrons_per_atom": 5.0, "centre_eV": -1.62, "lower_mark_eV": -2.6, "upper_mark_eV": -0.7}}, "shares_within_0.3_eV_of_the_valence_band_top_percent": {"Sb 5p": 55, "Ca 3d": 22, "P 3p": 20, "the rest": 3}, "shares_within_0.3_eV_of_the_conduction_band_bottom_percent": {"Ca 3d": 70, "Sb 5p": 3, "P 3p": 2, "the rest": 26}, "shares_of_the_highest_filled_state_percent": {"Sb 5p": 43, "P 3p": 33, "Ca 3d": 21, "the rest": 3}, "shares_of_the_lowest_empty_state_percent": {"Ca 3d": 66, "Sb 5p": 7, "the rest": 27}}, "structure": {"origin_choice": 2, "cell": {"a": 4.484, "b": 7.081, "c": 8.998}, "sites": [["Ca", "2a", 0.25, 0.25, 0.0741], ["Ca", "4e", 0.25, 0.0103, 0.6591], ["Sb", "2b", 0.25, 0.75, 0.1515], ["P", "2a", 0.25, 0.25, 0.3947]], "relaxed_in": "r²SCAN+rVV10", "starting_structure": "a calculated one from the Alexandria database"}, "ground_state": {"method": "r²SCAN+rVV10", "program": "our DFT code", "energy_above_hull_meV_per_atom": 0, "magnetic_order": "none"}, "run_times": {"this_property": ["Our DFT code, r²SCAN+rVV10 single point with density of states, 2 runs (10 atoms, 72 k-points, 728-point k-mesh for the density of states): 23 to 24 s each on 16 vCPUs (AMD EPYC).", "Of these, the runs added for the analysis of the shells (methods run: r²SCAN+rVV10) used 6.4 vCPU-minutes.", "Of these, the runs added for the analysis of the band edges (methods run: r²SCAN+rVV10) used 6.1 vCPU-minutes.", "A calculation may also rest on runs that weren't added for it."]}}